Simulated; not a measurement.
{"formula": "Hf2VAuN", "space_group": "P4/mmm", "property": "electric field gradients and quadrupole couplings", "method": {"name": "r²SCAN", "program": "dft", "known_error": "These runs use the DFT code's usual PAW data, as the ground state did."}, "notes": ["The gradients are for atoms at rest. Vzz is the tensor's principal value of largest size. A coupling is the size of eQVzz/h, for the isotope's tabulated quadrupole moment Q (Stone, IAEA, INDC(NDS)-0833, 2021).", "Spin–orbit coupling is left out, which can move the gradients at and beside Hf and Au. In our tests it moved some heavy elements' by next to nothing, and Bi's in Bi₂Se₃ by over half.", "The gradients are those of the magnetic state, whose order, uneven filling of the orbitals or slight distortion can give a site a gradient or an asymmetry that the structure's symmetry forbids. Where it makes a site's atoms differ, the largest is given. An NQR line leaves out the hyperfine field of that order, which would split it.", "The remaining notes are on the crystal's structure and ground state.", "r²SCAN can give a metal moments that are too large, or that the real one lacks, and can choose the wrong order."], "caution": "Some of these results are doubtful; see the notes after them.", "structure": {"cell": {"a": 4.385, "c": 4.05}, "sites": [["Hf", "2e", 0, 0.5, 0.5], ["V", "1a", 0, 0, 0], ["Au", "1c", 0.5, 0.5, 0], ["N", "1b", 0, 0, 0.5]], "relaxed_in": "r²SCAN", "starting_structure": "a calculated one from the Alexandria database"}, "values": {"sites": {"Hf": {"Vzz_1e21_V_per_m2": -28.1, "asymmetry": 0.17, "isotope": "177Hf", "quadrupole_coupling_size_MHz": 2290, "highest_NQR_line_MHz": 489}, "V": {"Vzz_1e21_V_per_m2": -8.49, "asymmetry": 0.0, "isotope": "51V", "quadrupole_coupling_size_MHz": 10.7, "highest_NQR_line_MHz": 2.29}, "Au": {"Vzz_1e21_V_per_m2": -9.02, "asymmetry": 0.0, "Vzz_axis": "along c", "isotope": "197Au", "quadrupole_coupling_size_MHz": 119, "highest_NQR_line_MHz": 59.7}, "N": {"Vzz_1e21_V_per_m2": 0.24, "asymmetry": 0.0, "isotope": "14N", "quadrupole_coupling_size_MHz": 0.116, "highest_NQR_line_MHz": 0.087}}}, "ground_state": {"method": "r²SCAN", "program": "dft", "energy_above_hull_meV_per_atom": 32, "magnetic_order": "antiferromagnetic"}, "notes_on_the_results": {"notes": ["By Löwdin's projections in the DFT code, Au's d orbitals hold 9.46 electrons, and dxy + dx²−y² − (dxz + dyz)/2 − dz² is +0.01, with z along the axis of Vzz. These counts move charge from anions to cations, so they compare only between sites with like neighbours, and to about 0.03 electron. A positive imbalance makes Vzz more positive, but uneven p orbitals, which aren't counted, often outweigh it.", "The gradient at Au is less sure than the known error says. Those of linear gold(I) were 11 to 38% too small, and those of square-planar gold(III) up to 1.9 mm/s off, most of all where the measured one is near zero.", "At Hf, V and N, a coarser mesh of k-points may change the gradient by up to a quarter, or by 0.04 × 10²¹ V/m² where it is small."]}, "run_times": {"this_property": ["r²SCAN single point with electric field gradients (10 atoms, 2,366 k-points, spin-polarised): 2.0 min on 16 vCPUs (Intel Xeon).", "r²SCAN single point with electric field gradients on a coarser k-mesh as a check (10 atoms, 1,210 k-points, spin-polarised): 1.8 min on 4 vCPUs (Intel Xeon).", "r²SCAN single point (10 atoms, 576 k-points, spin-polarised): 26 s on 16 vCPUs (AMD EPYC).", "Together these used 47 vCPU-minutes."]}}